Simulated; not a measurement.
{"molecule": "VI", "what": "How vanadium monoiodide ionises, takes up an electron and breaks into ions, in the gas", "formula": "IV", "about": "Each species is calculated as one molecule in vacuum, in its lowest form found. Molecules are chosen to fill series, and some have never been made.", "series": ["The ions of MI, in the gas", "The ions of VX, in the gas", "The ions of VIₙ, in the gas", "Ions by the loss of I from MI, in the gas", "Ions by the loss of X from VX, in the gas", "Ions by the loss of I from VIₙ, in the gas"], "method": {"program": "PySCF 2.15.1, with density fitting. Our own code converges most of its orbitals, by direct minimisation, moves the atoms, and does some of its sums in a faster order.", "structures": "Relaxed in ωB97X-D3(BJ) and def2-TZVP (def2-SVP on C and H past 12 atoms), with core potentials beyond Kr, and with diffuse s and p functions for an anion. Differences of its forces gave the harmonic vibrations. Hirshfeld's charges and spins rest on spherical, spin-restricted Hartree–Fock atoms in their ground configurations, with fractional fillings.", "search": "A neutral's shapes, conformers and spins were searched with the learned potential OrbMol-v2, and then with DFT. Each ion was relaxed in its likely spins, first in def2-SVP, from the neutral's structure, from forms that the potential proposed and, with up to 8 atoms, from stretched and bent ones. It's the lowest form that any start reached, even if its bonds changed. Other isomers weren't searched for, and may lie lower.", "energies": "Differences of single points on those structures, with all electrons and scalar relativity (X2C), in x2c-TZVPPall with diffuse s, p and d functions (on H, x2c-TZVPall with a diffuse s). Each electronic state is the lowest found in ωB97X-D3(BJ), and the other methods start from it. Open shells are unrestricted, and so is a singlet where that was found to lower it. The main method is ωB97M-V, whose VV10 term is added after convergence, and B2GP-PLYP is a double hybrid. Each species has the spin that is lowest in ωB97M-V, unless all three other functionals put another lower. PBE0, and r²SCAN more so, tend to spread a hole or an extra electron too widely, which makes such ions too stable. An anion counts only if it holds its electron, in ωB97M-V and at its own structure, since the energy of one that doesn't depends on the basis.", "CCSD(T)": "On BHandHLYP's determinant of the same state, in x2c-QZVPPall with diffuse s to f functions (on H, x2c-TZVPPall with diffuse s and p). The empty orbitals are cut to the natural ones with fillings over about 10⁻⁴, and MP2 adds the rest. The valence is correlated, with the outer core of groups 1 to 12 and the filled d shell of groups 13 and 14. It isn't extrapolated to a complete basis.", "shared_terms": "Every method's value includes the same spin–orbit shift, from two-component X2C with Boettger's screening, in a split-valence basis, with 30% exact and 70% non-collinear Slater exchange, whose spin part is scaled where a transition metal's spin would otherwise change. In tests that scaling itself lowered a state by up to 0.14 eV (2% of an ionisation energy), and which states had it isn't recorded. The shift can also miss much of a degenerate level's lowering, which matters most in small radicals of heavy metals. Adiabatic values and thresholds are for 0 K, with the same unscaled zero-point energies. Vertical ones have none. An affinity is positive where the anion lies below the neutral.", "neutrals_whose_search_was_refined_in_PBE0-D3(BJ)_in_dft": ["VI"]}, "checks_against_measurements": ["On 24 measured vertical ionisation energies of transition metals' compounds (d⁰ and d¹⁰ halides and oxides, metallocenes and two carbonyls), ωB97M-V is off by a mean of 0.22 eV (2.3%), which passes the limit of 5% that was set beforehand, as do its trends. It had no case like this one, so this counts as unchecked.", "On 23 measured adiabatic ionisation energies of transition metals' compounds (small oxides, carbonyls, Cp compounds and three monofluorides), ωB97M-V is off by a mean of 0.22 eV (2.9%), which passes the limit of 5% that was set beforehand, as do its trends. It had no case like this one, so this counts as unchecked.", "On 36 measured adiabatic electron affinities of transition metals' compounds (mostly oxides and carbonyls, with only two halides), ωB97M-V is off by a mean of 0.20 eV (9.8%), which passes the limit of 12% that was set beforehand, as do its trends. It had no case like this one, so this counts as unchecked.", "On 14 measured vertical detachment energies (two thirds of them of metal halides' closed-shell anions), ωB97M-V is off by a mean of 0.13 eV (2.7%), but that is too few to judge. It gave no value for 1 more. Its mean signed error is -2.0%, and its largest is 0.22 eV. Its differences between related molecules are 17% off, and 5 of the 5 that are clearly not zero have the right sign. The other methods' mean errors are PBE0-D3(BJ) 11.1% on 14, r²SCAN-D4 15.0% on 14, B2GP-PLYP-D3(BJ) 5.4% on 14, CCSD(T) 1.2% on 14.", "On 16 measured thresholds of dissociative ionisation (of halomethanes, three hydrides and three carbonyls), ωB97M-V is off by a mean of 0.25 eV (2.1%), which passes the limit of 3% that was set beforehand, as do its trends. It had no case like this one, so this counts as unchecked.", "Vertical affinities and the other thresholds have no check of their own."], "check_of_the_search": "120 of these molecules, of up to 25 atoms, were drawn at random and calculated again from other starts, with twice the search. Of 63 main-group ones, 59 kept their ionisation energies and adiabatic affinity within 0.05 eV (about 0.5% of an ionisation energy), and in 1 a value changed by over 0.2 eV or only one search found the ion. Of 57 with a transition metal, 54 kept their ionisation energies and adiabatic affinity within 0.05 eV (about 0.5% of an ionisation energy), and in none a value changed by over 0.2 eV or only one search found the ion.", "check_in_a_second_code": "Psi4 1.11 repeated ωB97M-V's single points for 56 small molecules drawn at random, from its own first guess and with no search for the electronic state. Of 99 adiabatic ionisation energies and affinities, 88 agree within 0.02 eV (about 0.2% of an ionisation energy, or 1% of an affinity), and 9 differ by over 0.1 eV. In 8 of those Psi4's total energies are the higher, as they would be if it stopped in a higher state. The median difference is 0.3 meV. ", "doubts": ["ωB97X-D3(BJ)'s bonds from iodine to heavy atoms are often 1 to 2% shorter than PBE0-D3(BJ)'s, and probably too short and stiff. We estimate that this lowers every method's vertical affinity and detachment energy by about 0.05 eV for each iodine, and by up to 0.3 eV (10 to 17%) in SnI4.", "Some of these results are doubtful; see the notes after them."], "ionisation": {"vertical_ionisation_energy": {"eV": {"ωB97M-V": 7.34, "PBE0-D3(BJ)": 7.36, "r²SCAN-D4": 7.28, "B2GP-PLYP-D3(BJ)": 7.21, "CCSD(T)": 7.25}, "agreement": "They agree on its sign, and span 0.15 eV (2% of ωB97M-V's).", "of_which_eV": {"spin–orbit": -0.05}}, "adiabatic_ionisation_energy": {"eV": {"ωB97M-V": 7.3, "PBE0-D3(BJ)": 7.27, "r²SCAN-D4": 7.25, "B2GP-PLYP-D3(BJ)": 7.15, "CCSD(T)": 7.15}, "agreement": "They agree on its sign, and span 0.15 eV (2% of ωB97M-V's).", "of_which_eV": {"zero-point": 0.0, "spin–orbit": -0.03}}, "the_ion's_relaxation_from_the_neutral's_structure_in_ωB97M-V_eV": -0.06, "the_orbital_that_is_emptied_in_ωB97M-V": {"percent_on": {"V 3d": 81, "I 5p": 17}, "rms_radius_Å": 1.4, "without_that_electron_it_is_a": "quartet"}}, "attachment": {"vertical_electron_affinity": {"eV": {"ωB97M-V": 1.19, "PBE0-D3(BJ)": 0.99, "r²SCAN-D4": 0.92, "B2GP-PLYP-D3(BJ)": 1.15, "CCSD(T)": 1.29}, "agreement": "They agree on its sign, and span 0.37 eV (31% of ωB97M-V's).", "of_which_eV": {"spin–orbit": 0.0}}, "adiabatic_electron_affinity": {"eV": {"ωB97M-V": 1.28, "PBE0-D3(BJ)": 1.07, "r²SCAN-D4": 0.99, "B2GP-PLYP-D3(BJ)": 1.25, "CCSD(T)": 1.38}, "agreement": "They agree on its sign, and span 0.39 eV (30% of ωB97M-V's).", "of_which_eV": {"zero-point": 0.0, "spin–orbit": 0.0}}, "anion's_vertical_detachment_energy": {"eV": {"ωB97M-V": 1.31, "PBE0-D3(BJ)": 1.1, "r²SCAN-D4": 1.02, "B2GP-PLYP-D3(BJ)": 1.28, "CCSD(T)": 1.42}, "agreement": "They agree on its sign, and span 0.40 eV (31% of ωB97M-V's).", "of_which_eV": {"spin–orbit": 0.0}}, "the_ion's_relaxation_from_the_neutral's_structure_in_ωB97M-V_eV": -0.09, "the_extra_electron's_orbital_in_the_relaxed_anion_in_ωB97M-V": {"percent_on": {"V 4s": 77, "I 5p": 6, "beyond the free atoms' filled and partly filled shells": 14}, "rms_radius_Å": 2.5, "without_that_electron_it_is_a": "quintet"}}, "breaking": {"a_threshold_is": "The least energy that an electron has to bring, for two parts at rest in their lowest forms. An ion can appear later than that, since no barrier or rate of breaking is calculated, and attachment happens only at the molecule's resonances, which aren't calculated either. A negative threshold means that the step gives out energy. To break a bond into neutrals or an ion pair, an electron usually has to excite the molecule first, which can take several eV more than the energy given. Only the breaks that are listed were calculated, and another, such as one within a ligand or the loss of H2 or HX, may need less.", "breaks": [{"parts": [{"species": "V", "name": "vanadium atom", "spins": {"V": "quartet", "V⁺": "quintet", "V⁻": "quintet"}, "in_ωB97M-V_eV": {"adiabatic ionisation energy": 6.62, "adiabatic electron affinity": 0.45}}, {"species": "I", "name": "iodine atom", "spins": {"I": "doublet", "I⁺": "triplet", "I⁻": "singlet"}, "in_ωB97M-V_eV": {"adiabatic ionisation energy": 10.32, "adiabatic electron affinity": 2.92}}], "thresholds": [{"bond dissociation energy at 0 K": "VI → V + I", "eV": {"ωB97M-V": 2.89, "PBE0-D3(BJ)": 3.42, "r²SCAN-D4": 3.61, "B2GP-PLYP-D3(BJ)": 2.91, "CCSD(T)": 2.79}, "agreement": "They agree on its sign, and span 0.82 eV (28% of ωB97M-V's).", "of_which_eV": {"zero-point": -0.02, "spin–orbit": -0.31}}, {"dissociative ionisation": "e⁻ + VI → V⁺ + I + 2 e⁻", "eV": {"ωB97M-V": 9.52, "PBE0-D3(BJ)": 9.79, "r²SCAN-D4": 9.99, "B2GP-PLYP-D3(BJ)": 9.59, "CCSD(T)": 9.65}, "agreement": "They agree on its sign, and span 0.47 eV (5% of ωB97M-V's).", "of_which_eV": {"zero-point": -0.02, "spin–orbit": -0.29}, "dissociation_energy_of_VI⁺_into_these_in_ωB97M-V_eV": 2.22}, {"dissociative ionisation": "e⁻ + VI → V + I⁺ + 2 e⁻", "eV": {"ωB97M-V": 13.22, "PBE0-D3(BJ)": 13.78, "r²SCAN-D4": 13.99, "B2GP-PLYP-D3(BJ)": 13.18, "CCSD(T)": 13.05}, "agreement": "They agree on its sign, and span 0.94 eV (7% of ωB97M-V's).", "of_which_eV": {"zero-point": -0.02, "spin–orbit": -0.52}, "dissociation_energy_of_VI⁺_into_these_in_ωB97M-V_eV": 5.92}, {"dissociative attachment": "e⁻ + VI → V⁻ + I", "eV": {"ωB97M-V": 2.44, "PBE0-D3(BJ)": 2.62, "r²SCAN-D4": 2.7, "B2GP-PLYP-D3(BJ)": 2.58, "CCSD(T)": 2.42}, "agreement": "They agree on its sign, and span 0.28 eV (11% of ωB97M-V's).", "of_which_eV": {"zero-point": -0.02, "spin–orbit": -0.29}, "dissociation_energy_of_VI⁻_into_these_in_ωB97M-V_eV": 3.72}, {"dissociative attachment": "e⁻ + VI → V + I⁻", "eV": {"ωB97M-V": -0.03, "PBE0-D3(BJ)": 0.45, "r²SCAN-D4": 0.6, "B2GP-PLYP-D3(BJ)": 0.0, "CCSD(T)": -0.15}, "agreement": "They disagree on its sign, and span 0.75 eV.", "of_which_eV": {"zero-point": -0.02, "spin–orbit": -0.01}, "dissociation_energy_of_VI⁻_into_these_in_ωB97M-V_eV": 1.25}, {"ion pair": "e⁻ + VI → V⁺ + I⁻ + e⁻", "eV": {"ωB97M-V": 6.59, "PBE0-D3(BJ)": 6.82, "r²SCAN-D4": 6.98, "B2GP-PLYP-D3(BJ)": 6.68, "CCSD(T)": 6.71}, "agreement": "They agree on its sign, and span 0.39 eV (6% of ωB97M-V's).", "of_which_eV": {"zero-point": -0.02, "spin–orbit": 0.02}}]}], "notes": ["In ωB97M-V the lowest dissociative ionisation here is e⁻ + VI → V⁺ + I + 2 e⁻, at 9.52 eV. It's the lowest in the other methods too.", "In ωB97M-V the lowest dissociative attachment here is e⁻ + VI → V + I⁻, at -0.03 eV. It's the lowest in the other methods too."]}, "structures": [{"species": "VI", "spin": "quintet", "⟨S²⟩_in_ωB97M-V": 6.01, "spins_relaxed": ["triplet", "quintet"], "in_ωB97X-D3(BJ)": {"parts": [{"part": "V", "count": 1, "Hirshfeld_charge_e": 0.29, "Hirshfeld_spin": 3.91}, {"part": "I", "count": 1, "distances_Å": {"V–I": 2.558}, "Hirshfeld_charge_e": -0.29, "Hirshfeld_spin": 0.09}], "zero_point_energy_eV": 0.017, "harmonic_wavenumbers_cm⁻¹": "268", "atoms_Å": "V 0.000 0.000 0.000; I 0.535 0.895 2.336"}}, {"species": "VI⁺", "spin": "quartet", "⟨S²⟩_in_ωB97M-V": 3.79, "spins_relaxed": ["doublet", "quartet", "sextet"], "starts_relaxed": {"by DFT": 6}, "in_ωB97X-D3(BJ)": {"parts": [{"part": "V", "count": 1, "Hirshfeld_charge_e": 0.89, "Hirshfeld_spin": 3.06}, {"part": "I", "count": 1, "distances_Å": {"V–I": 2.434}, "Hirshfeld_charge_e": 0.11, "Hirshfeld_spin": -0.06}], "zero_point_energy_eV": 0.02, "harmonic_wavenumbers_cm⁻¹": "329", "atoms_Å": "V 0.000 0.000 0.000; I 0.477 0.868 2.223"}}, {"species": "VI⁻", "spin": "quartet", "⟨S²⟩_in_ωB97M-V": 3.95, "spins_relaxed": ["doublet", "quartet", "sextet"], "electronic_energies_of_other_low_spins_over_this_one_eV": {"sextet": {"ωB97M-V": 0.21, "PBE0-D3(BJ)": -0.12, "r²SCAN-D4": -0.22, "B2GP-PLYP-D3(BJ)": 0.14}}, "starts_relaxed": {"by DFT": 9}, "in_ωB97X-D3(BJ)": {"parts": [{"part": "V", "count": 1, "Hirshfeld_charge_e": -0.52, "Hirshfeld_spin": 2.96}, {"part": "I", "count": 1, "distances_Å": {"V–I": 2.687}, "Hirshfeld_charge_e": -0.48, "Hirshfeld_spin": 0.04}], "zero_point_energy_eV": 0.012, "harmonic_wavenumbers_cm⁻¹": "194", "atoms_Å": "V 0.000 0.000 0.000; I 0.527 0.959 2.454"}}], "notes_on_the_results": {"doubts": ["The spin–orbit shift, which is only rough for a transition metal's ions, is 0.52 eV for e⁻ + VI → V + I⁺ + 2 e⁻ (and over 0.1 eV for 3 more thresholds).", "The methods disagree on the spin of VI⁻: the sextet is lower in PBE0-D3(BJ) and r²SCAN-D4, by up to 0.22 eV. The relaxed VI⁻ is taken as the quartet in every method.", "The methods disagree on the spin of V: the sextet is lower in PBE0-D3(BJ) and r²SCAN-D4, by up to 0.53 eV. The relaxed V is taken as the quartet in every method.", "The lowest state of VI⁺ at the neutral's structure differs from the neutral's by more than one electron's orbital, so a spectrum's first strong band may be another's."]}, "run_times": ["ωB97X-D3(BJ) relaxations of a neutral species, with its vibrations, and its single points in four functionals and with spin–orbit coupling, and its ions at that structure, its Hartree–Fock orbitals and its dipole in small fields, in PySCF, 3 runs (1 to 2 atoms): 43 to 553 s each on 4 vCPUs (AMD EPYC).", "CCSD(T) in a quadruple-zeta basis, in PySCF, 9 runs (1 to 2 atoms): 11 to 354 s each on 4 vCPUs (AMD EPYC).", "ωB97X-D3(BJ) relaxations of a cation, with its vibrations, and its single points in four functionals and with spin–orbit coupling, in PySCF, 3 runs (1 to 2 atoms): 34 to 224 s each on 4 vCPUs (AMD EPYC).", "ωB97X-D3(BJ) relaxations of an anion, with its vibrations, and its single points in four functionals and with spin–orbit coupling, in PySCF, 3 runs (1 to 2 atoms): 39 to 559 s each on 4 vCPUs (AMD EPYC)."]}